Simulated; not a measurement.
{"formula": "BaAgBiSe3", "space_group": "P2_1/m", "property": "relaxed structure and formation energy", "method": {"name": "r²SCAN+rVV10", "program": "dft", "known_error": "On compounds with a large volume per atom in our tests, it missed measured formation enthalpies by 0.06 eV per atom and volumes by 1.7% on average. Its competing phases and elements may have used any of our builds. Put on one zero, their energies agreed within 0.13 meV per atom in nine of ten, but about one magnetic run in fifty ended in another state."}, "notes": ["A learned potential took the relaxation's first steps, and DFT finished it. No distortion of lower symmetry was looked for, except any that an order of spins or orbitals brings, so the crystal may be unstable against one.", "The values with spin–orbit coupling rest on a further run, with no atom moved. All the others leave it out. In our tests on four compounds of Pb, formation energies lay 0.12 eV per atom below measured enthalpies on average without the coupling, and 0.03 below with it.", "The hull is built from a list of measured and predicted phases of these elements, in the same method. Most of those were relaxed by a learned potential and then loosely by DFT, which in a few left the potential's cell as it was.", "In our tests the cohesive energies of 22 transition metals missed by 0.4 eV per atom on average, and a compound carries its elements' errors in proportion.", "Without spin–orbit coupling, which lowers free atoms of Tl, Pb, Bi and Po, the cohesive energy is too high.", "A label such as Se1 counts that element's sites, in the structure's order.", "Our list of phases has no other structure of this formula, so none was compared.", "r²SCAN+rVV10 puts Cu's and Ag's filled d levels too high, so such a compound's gap is typically 0.6 to 1.1 eV too narrow, and can close.", "With spin–orbit coupling a gap in r²SCAN+rVV10 is usually too narrow, so it needn't be nearer the real one than the gap without."], "values": {"formation_energy_eV_per_atom": -1.035, "energy_above_hull_meV_per_atom": 8, "cohesive_energy_eV_per_atom": 3.71, "band_gap_eV": 1.17, "gap_is_direct": false, "least_direct_gap_eV": 1.23, "density_g_per_cm3": 6.69, "volume_Å3_per_atom": 28.59, "magnetic_order": "none", "formation_energy_with_spin_orbit_eV_per_atom": -0.984, "band_gap_with_spin_orbit_eV": 0.63, "least_direct_gap_with_spin_orbit_eV": 0.7, "dimensions_of_bonding": 3, "is_polar": false, "nearest_neighbours_Å": {"Ag–Se": 2.73, "Bi–Se": 2.9, "Ba–Se": 3.29}, "neighbours": {"Ag": "4 Se (1 at 2.73, 2 at 2.74 and 1 at 2.78 Å) and 2 Ag at 2.86 Å [AgSe₄ tetrahedron, angles 99 to 118°]", "Ba": "7 Se at 3.29 to 3.42 Å", "Bi": "6 Se (1 at 2.90, 4 at 2.96 and 1 at 2.97 Å) [BiSe₆ octahedron, angles 87 to 97°]", "Se1": "1 Ag at 2.73 Å, 2 Bi at 2.96 Å and 3 Ba (2 at 3.36 and 1 at 3.42 Å)", "Se2": "3 Bi (1 at 2.90 and 2 at 2.96 Å) and 2 Ba at 3.30 Å", "Se3": "3 Ag (2 at 2.74 and 1 at 2.78 Å), 1 Bi at 2.97 Å and 2 Ba at 3.29 Å"}, "shortest_distances_of_other_pairs_Å": {"Ag–Bi": 3.52, "Ag–Ba": 3.58}, "lowest_mixture_of_other_formulas": [{"formula": "BaBi2Se4", "space_group": "P-6", "share_of_atoms": 0.583, "formation_energy_eV_per_atom": -1.04, "structure_is_by_analogy": true}, {"formula": "BaAg2Se2", "space_group": "Pnma", "share_of_atoms": 0.417, "formation_energy_eV_per_atom": -1.047, "structure_is_by_analogy": true}], "energy_above_that_mixture_meV_per_atom": 8}, "structure": {"cell": {"a": 8.703, "b": 4.304, "c": 9.486, "beta": 105.05}, "sites": [["Ag", "2e", 0.0828, 0.25, 0.0867], ["Ba", "2e", 0.2004, 0.25, 0.7516], ["Bi", "2e", 0.6769, 0.25, 0.6541], ["Se", "2e", 0.1002, 0.25, 0.3778], ["Se", "2e", 0.5547, 0.25, 0.3395], ["Se", "2e", 0.7536, 0.25, 0.9782]], "relaxed_in": "r²SCAN+rVV10", "before_relaxation": {"source": "a calculated one from the Alexandria database", "space_group": "P2_1/m", "cell": {"a": 8.871, "b": 4.353, "c": 9.597, "beta": 104.47}, "sites": [["Ag", "2e", 0.0834, 0.25, 0.0883], ["Ba", "2e", 0.1953, 0.25, 0.7504], ["Bi", "2e", 0.6743, 0.25, 0.6545], ["Se", "2e", 0.1049, 0.25, 0.3786], ["Se", "2e", 0.5566, 0.25, 0.3415], ["Se", "2e", 0.7576, 0.25, 0.9793]]}}, "notes_on_the_results": {"notes": ["Through its 4 Se, Ag shares edges with 2 Ag, 3 Ba and 2 Bi, and corners with 2 Ag (Ag–Se–Ag 104°), 3 Ba and 1 Bi. Through its 7 Se, Ba shares faces with 2 Ba, edges with 3 Ag, 2 Ba and 4 Bi, and corners with 3 Ag and 6 Bi. Through its 6 Se, Bi shares edges with 2 Ag, 4 Ba and 4 Bi, and corners with 1 Ag and 6 Ba.", "The formation energy is relative to fcc Ag, bcc Ba, rhombohedral Bi and trigonal Se.", "The relaxed crystal is itself among the listed phases, one from Alexandria.", "No moments survive from a start with parallel spins.", "The band gap is indirect, from Γ to the zone-boundary point k = (0.5, 0, −0.5). The least direct gap lies at the zone-boundary point k = (0.5, 0, −0.5). Here k is in the reciprocal axes of the conventional cell."]}, "run_times": {"relaxation_and_ground_state": ["The learned potential PET-MAD, first guess at the structure, which DFT may not use (12 atoms): 14 s on 4 vCPUs (AMD EPYC).", "r²SCAN+rVV10 single point, 3 runs (12 atoms): from 6 s (24 k-points) to 36 s (120 k-points) on 4 vCPUs, summing to 54 s.", "r²SCAN+rVV10 relaxation (12 atoms, 30 k-points, 5 steps): 24 s on 4 vCPUs (Intel Xeon 6975P-C).", "r²SCAN+rVV10 single point with band energies (12 atoms, 30 k-points, bands at 73 k-points): 42 s on 4 vCPUs (Intel Xeon Platinum 8259CL).", "r²SCAN+rVV10 single point with band energies (12 atoms, 30 k-points, bands at 45 k-points): 23 s on 16 vCPUs (AMD EPYC).", "r²SCAN+rVV10+SOC single point with band energies, 2 runs (12 atoms, 24 k-points): 11 s (with a search for the band edges over many further k-points) and 13 s (bands at 12 k-points) on 16 vCPUs (AMD EPYC).", "Together these used 21 vCPU-minutes."]}}